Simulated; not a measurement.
{"formula": "Ba2YAlSe5", "space_group": "P-1", "property": "point defect", "of": {"defect": "Y on Al's site"}, "method": {"name": "HSE06 supercell at one k-point, with the atoms held where r²SCAN+rVV10 left them after a search in PBEsol, and corrected for its size", "program": "VASP 6.6.1, with our DFT code for the band gap and the permittivities, and pydefect 0.10.1 for the correction", "known_error": "This sort of defect wasn't checked systematically, but donors' levels deeper than 0.1 eV were 0.3 eV from measured ones on average, and anion vacancies' 0.5 eV; it binds localised holes less deeply than our study in r²SCAN, by up to 2 eV in the widest gaps."}, "notes": ["Charges from +2 to −2 were calculated, in a supercell of 54 atoms whose images lie 10.6 Å apart. There, at one mean-value k-point, away from Γ, VASP relaxed 16 defect structures with PBEsol, and then, with r²SCAN+rVV10, the best at each charge that the defect held. A relaxation stops, often at its first step in the second functional, once it is predicted to gain under 4 meV more in the first or 8 meV in the second, and that gain is counted. One that runs out of steps may have up to 50 meV left. The size correction (after Kumagai and Oba) uses a static permittivity of 11.5 to 12.5 by axis.", "An electron that might trap itself beside it wasn't sought.", "The remaining notes are on the crystal's structure and ground state.", "The gap in r²SCAN+rVV10 is typically 20 to 30% too narrow, by our tests."], "caution": "Some of these results are doubtful; see the notes after them.", "structure": {"cell": {"a": 7.293, "b": 8.683, "c": 9.424, "alpha": 103.57, "beta": 102.9, "gamma": 107.46}, "sites": [["Ba", "2i", 0.1308, 0.4759, 0.2893], ["Ba", "2i", 0.1627, 0.991, 0.2951], ["Y", "2i", 0.4977, 0.2295, 0.998], ["Al", "2i", 0.3044, 0.3717, 0.6899], ["Se", "2i", 0.008, 0.7582, 0.5057], ["Se", "2i", 0.2037, 0.9108, 0.9453], ["Se", "2i", 0.2117, 0.4076, 0.9252], ["Se", "2i", 0.4815, 0.6499, 0.6876], ["Se", "2i", 0.488, 0.1866, 0.6852]], "relaxed_in": "r²SCAN+rVV10", "starting_structure": "a guess, made by putting other elements into another crystal's structure, and relaxing or resizing it with learned potentials"}, "values": {"stable_charges": null, "transition_levels": null}, "ground_state": {"method": "r²SCAN+rVV10", "program": "our DFT code", "energy_above_hull_meV_per_atom": 0, "magnetic_order": "none"}, "notes_on_the_results": {"notes": ["VASP then ran HSE06 on four of the defect's structures and on the perfect cell, with the atoms held. Those are the states that were stable in r²SCAN or might become so, and the hybrid hasn't tested any other charge. The valence-band top is the perfect cell's highest level, moved by r²SCAN's step from its k-point to the true top, and the gap of 2.5 eV is HSE06's by our DFT code.", "Its levels in HSE06 aren't settled, since the study in r²SCAN, with self-interaction taken out, traps a hole on it, and the hybrid binds it less than that study does, and by under 0.6 eV if at all, on a structure from that study.", "Counting from the valence-band top, the study from r²SCAN+rVV10's energies, in the same gap, has (+1/0) at 0.36 eV. That study's energy at a charge of +1 isn't plain r²SCAN's, whose self-interaction tends to spread a carrier. The trapped hole's energy is taken from its orbital, as calculated in the same structure without that carrier.", "These further numbers aren't settled. By HSE06's own states, at +2, +1 and 0, the metastable (+1/0) lies 0.13 eV above the valence-band top, and (+2/0) lies 0.24 eV above the valence-band top."]}, "run_times": {"this_property": ["Our DFT code, r²SCAN single point (18 atoms, 24 k-points): 19 s on 4 vCPUs (AMD EPYC).", "Our DFT code, r²SCAN single point (18 atoms, 80 k-points): 17 s on 16 vCPUs (AMD EPYC).", "Our DFT code, r²SCAN single point with band energies, 3 runs (18 atoms, 24 k-points): from 10 s (bands at 14 k-points) to 22 s (bands at 93 k-points) on 16 vCPUs (AMD EPYC), summing to 44 s.", "Our DFT code, HSE06 single point with band energies (18 atoms, 24 k-points, bands at 1 k-point): 3.9 min on 32 vCPUs (Intel Xeon).", "Our DFT code, r²SCAN single point with band energies (18 atoms, 36 k-points, bands at 4 k-points): 8 s on 16 vCPUs (AMD EPYC).", "Our DFT code, r²SCAN DFPT Γ-point phonons, permittivity and Born charges with their ground state (18 atoms, 36 k-points, further k-points of its own for the field's response): 94 s on 16 vCPUs (AMD EPYC).", "pydefect, finite-size charge corrections, 25 runs: 1 to 5 s each on 4 vCPUs, summing to 52 s.", "Its runs, timed or not, include those on the perfect crystal, and the semilocal search for the defect's structures."]}}